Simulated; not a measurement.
{"formula": "NiTi2O5", "space_group": "Cmcm", "property": "lattice thermal conductivity", "of": {"temperature_K": 300}, "method": {"name": "the phonons' Boltzmann equation with three-phonon, four-phonon and isotope scattering but none by spins, and wave-like tunnelling between branches, on forces from r²SCAN+U", "program": "The DFT code, phono3py 4.13 and FourPhonon 1.3, with our own scripts for the force constants", "known_error": "In our test of r²SCAN near 300 K on 44 crystals that are bonded in three dimensions, it lay typically 13% above single crystals' measured values and 50% above polycrystals', and one in ten was off by a factor of 2. None of those was a metal or a magnet, or held hydrogen."}, "notes": ["The crystal is taken as perfectly ordered, and any mixing of its elements on one kind of site, as in a solid solution, would usually lower the conductivity, and greatly if their masses differ widely.", "The conductivity is a mean over directions, for the perfect lattice as it is at 0 K, whether or not that survives to this temperature.", "The force constants were fitted to the forces in 86 randomly displaced supercells, with Born charges found by perturbation theory with PBEsol+U, on the crystal as relaxed in that, with a U of 6.2 eV on Ni.", "The forces are those of the antiferromagnetic state that was calculated, at 0 K. Heat that the spins carry is left out, and so is their scattering of phonons. That scattering would lower the lattice's part, above all where the spins are disordered. In our test at 300 K, MnF₂, MnO and MnTe, and NiO and Fe₂O₃ with a U, came out at 0.7 to 1.4 times their measured conductivities, but Cr₂O₃ at 3.4 times.", "The strongest bonds set the cubic forces' share, which says little of a loosely held atom.", "The carriers' medians are weighted by the heat that each mode carries, and that of the free path needn't be the product of the other two. These medians follow whichever modes still carry the heat, so more scattering can raise them.", "Branches are counted from the lowest at each wavevector.", "The phonons' mesh has 550 wavevectors, and a listed mode's share of the heat is that of all its equivalent wavevectors together. The modes nearest Γ also stand for the longer waves that the mesh misses, so their shares, and those of the lowest frequencies, depend on the mesh.", "Tunnelling between branches is in the conductivity, and is left out of the shares of the heat and of the medians.", "The grains' walls are taken to scatter every phonon. The values by axis within one grain have the bulk crystal's tunnelling.", "An element's sites are numbered in the order in which the structure lists them.", "The heat capacity and the diffusivity too are the vibrations' alone.", "Wavevectors q are in the reciprocal axes of the conventional cell.", "The remaining notes are on the crystal's structure and ground state.", "In our tests on oxides of divalent Mn or Ni, the gap in r²SCAN with a U was mostly too narrow, by up to 1.8 eV.", "r²SCAN+U can choose the wrong magnetic order, or give one to a crystal that really has none."], "structure": {"cell": {"a": 3.788, "b": 9.613, "c": 9.963}, "sites": [["Ni", "4c", 0, 0.1941, 0.25], ["Ti", "8f", 0, 0.1354, 0.5678], ["O", "4c", 0, 0.7758, 0.25], ["O", "8f", 0, 0.0467, 0.1128], ["O", "8f", 0, 0.3153, 0.0624]], "relaxed_in": "r²SCAN+U (U = 2.4 eV on Ni and 1.4 eV on Ti)", "starting_structure": "a calculated one from the Open Quantum Materials Database"}, "values": {"conductivity_W_per_m_K": 8.9, "conductivity_by_axis_W_per_m_K": {"a": 9.4, "b": 8.7, "c": 8.7}, "isotopically_pure_conductivity_W_per_m_K": 9.0, "conductivity_in_100_nm_grains_W_per_m_K": 5.2, "conductivity_by_axis_within_one_100_nm_grain_W_per_m_K": {"a": 6.0, "b": 4.8, "c": 4.8}, "frequency_below_which_heat_is_carried_in_100_nm_grains_cm-1": {"50%": 101, "90%": 342}, "percent_of_heat_by_the_lowest_three_branches_in_100_nm_grains": 57, "lattice_thermal_diffusivity_mm2_per_s": 3.3, "isochoric_heat_capacity_MJ_per_m3_K": 2.74, "heat_carriers": {"median_free_path_nm": 57, "median_speed_km_per_s": 3.8, "median_lifetime_ps": 12, "percent_of_heat_capacity_that_carries_half_the_heat": 0.43}, "frequency_below_which_heat_is_carried_cm-1": {"50%": 69, "90%": 232}, "percent_of_heat_by_frequency_cm-1": {"0 to 50": 33, "50 to 100": 37, "100 to 150": 13, "150 to 200": 5, "200 to 250": 4, "250 to 300": 2, "300 to 350": 2, "350 to 400": 2, "over 400": 3}, "percent_of_heat_by_branch": {"1": 33, "2": 24, "3": 17, "4": 4, "5": 5, "6": 1, "7 to 48": 16}, "modes_that_carry_the_most_heat": [{"branch": 2, "at": "q = (0, 0, 1/5)", "equivalent_wavevectors": 2, "frequency_cm-1": 29, "speed_km_per_s": 4.2, "lifetime_ps": 180, "percent_of_heat": 5.4}, {"branch": 1, "at": "q = (0, 1/5, 0)", "equivalent_wavevectors": 2, "frequency_cm-1": 25, "speed_km_per_s": 3.5, "lifetime_ps": 250, "percent_of_heat": 5.4}, {"branch": 1, "at": "q = (1/11, 0, 0)", "equivalent_wavevectors": 2, "frequency_cm-1": 29, "speed_km_per_s": 3.7, "lifetime_ps": 170, "percent_of_heat": 5.0}, {"branch": 1, "at": "q = (0, 1/5, 1/5)", "equivalent_wavevectors": 4, "frequency_cm-1": 38, "speed_km_per_s": 3.9, "lifetime_ps": 100, "percent_of_heat": 4.9}, {"branch": 3, "at": "q = (0, 1/5, 0)", "equivalent_wavevectors": 2, "frequency_cm-1": 56, "speed_km_per_s": 8.0, "lifetime_ps": 32, "percent_of_heat": 3.6}, {"branch": 2, "at": "q = (1/11, 0, 0)", "equivalent_wavevectors": 2, "frequency_cm-1": 33, "speed_km_per_s": 4.1, "lifetime_ps": 98, "percent_of_heat": 3.4}, {"branch": 2, "at": "q = (0, 1/5, 1/5)", "equivalent_wavevectors": 4, "frequency_cm-1": 44, "speed_km_per_s": 4.3, "lifetime_ps": 49, "percent_of_heat": 2.8}, {"branch": 3, "at": "q = (0, 0, 1/5)", "equivalent_wavevectors": 2, "frequency_cm-1": 54, "speed_km_per_s": 7.8, "lifetime_ps": 18, "percent_of_heat": 1.9}], "heat_capacity_weighted_anharmonic_linewidth_percent_of_frequency": 3.0, "cubic_forces_at_classical_thermal_displacements_percent_of_harmonic": 14, "four_phonon_percent_of_heat_carrying_phonons_scattering": 7, "tunnelling_percent_of_conductivity": 8}, "ground_state": {"method": "r²SCAN+U", "program": "dft", "energy_above_hull_meV_per_atom": 34, "magnetic_order": "antiferromagnetic"}, "notes_on_the_results": {"notes": ["The conductivity would be 7% higher without four-phonon scattering, and unchanged in the relaxation-time approximation.", "Our own correction for the longest sound waves, which phono3py's mesh samples poorly, gives 17% of the conductivity.", "Tunnelling isn't calculated again for the mean values without four-phonon scattering, with one isotope of each element and in grains, but is held at 0.67 W/(m K).", "By the fitted force constants, the lowest optical mode at Γ is 111 cm⁻¹, moving the atoms mostly along a, with 69% of its kinetic energy on Ti and 31% on O (20% on O2 and 11% on O3); and the lowest mode of the waves that double the cell, at q = (0, 0, 1/2), is 66 cm⁻¹, moving the atoms mostly along b, with 43% of its kinetic energy on Ti, 33% on O (15% on O3 and 13% on O2) and 24% on Ni.", "A separate calculation of its harmonic spectrum, by frozen waves, found no imaginary mode at its own wavevectors."]}, "run_times": {"this_property": ["Drawing of randomly displaced supercells: 2 s on 4 vCPUs (AMD EPYC).", "r²SCAN+U single point, 90 runs (spin-polarised): from 19 s (48 atoms, 2×2×2 k-mesh) to 70 s (80 atoms, 6 k-points) on 16 vCPUs (AMD EPYC), summing to 56 min.", "PBEsol+U single point, 2 runs (16 atoms, spin-polarised): 18 s (48 k-points) and 41 s (240 k-points) on 4 vCPUs (AMD EPYC).", "PBEsol+U relaxation (16 atoms, 48 k-points, spin-polarised, 6 steps): 31 s on 4 vCPUs (AMD EPYC).", "PBEsol+U single point with band energies (16 atoms, 240 k-points, bands at 85 k-points, spin-polarised): 21 s on 16 vCPUs (AMD EPYC).", "PBEsol+U single point with band energies, 2 runs (16 atoms, 240 k-points, spin-polarised): 38 s (bands at 15 k-points) and 42 s (bands at 14 k-points) on 4 vCPUs (AMD EPYC).", "PBEsol+U DFPT permittivity and Born charges with their ground state (16 atoms, 80 k-points, 320-point k-mesh for the field's response in a reduced basis, spin-polarised): 3.3 min on 16 vCPUs (AMD EPYC).", "phono3py and FourPhonon, phonon Boltzmann transport with three-phonon scattering and randomly sampled four-phonon processes, after a fit of force constants to given forces (16 atoms, 550 three-phonon q-points): 4.0 min on 16 vCPUs (AMD EPYC).", "Together these used 17 vCPU-hours."]}}